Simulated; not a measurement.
{"property": "XPS core-level shifts at a defect", "host": "α-quartz SiO₂", "formula": "SiO2", "space_group": "P3_221", "defect": "Zr on a site of Si next to an interstitial O", "symbol": "Zr_Si–O_i(0)", "charge": 0, "series": ["Core-level shifts of Zr in α-quartz SiO₂", "Core-level shifts of the host's atoms around a guest on a site of Si next to an interstitial O in α-quartz SiO₂"], "method": "Every value is calculated by DFT, and not measured, in the plane-wave PAW program VASP 6.6.1. The cell has 144 sites, on a lattice from r²SCAN in our DFT code, with one mean-value k-point, a cutoff of 410 eV and the PAW files O, Si_GW and Zr_sv. The start is the lowest state of this charge in an earlier search of many sites, shapes and spins, in r²SCAN and HSE06. Its relaxation is in the meta-GGA r²SCAN, as a closed shell. That state's bonds, charges and core levels are used to choose at most three atoms, within 5.5 Å of the defect. On that structure, r²SCAN, the screened hybrid HSE06 and the GGA PBEsol give each one's binding energy as the difference of two total energies (ΔSCF), without and with a whole core hole. Its electron leaves the cell, the valence electrons relax, and the atoms and the other core electrons are held. The hole has no spin, and there is no spin–orbit coupling. Such an energy holds a constant of the PAW file, so only its shift is given, from a reference in the same supercell. Our own code aligns each cell with the perfect one by its far atoms' core levels, and takes out the potential of a charged defect's images, as Kumagai and Oba's point charges (Phys. Rev. B 89, 195205) in the crystal's calculated static permittivity. Bader charges are from critic2, with the smooth valence density summed in the whole density's basins, so they can differ from all-electron ones. The warm-ups start from neutral atoms' density, which in a charged cell draws a harmless warning from VASP's mixer (BRMIX).", "definitions": "A positive shift is to a higher binding energy. It's that between two peaks of one sample, with one Fermi level, in the limit of few defects. A defect that moves the Fermi level also moves all the peaks together, which isn't counted. A charged defect's own potential is counted, with no screening by free carriers or by a nearby defect of the other sign. The initial-state part is from the Kohn–Sham core level in the ground state, and the screening part is the rest, which is negative where the electrons screen the hole better than at the reference. The final state is the one that an SCF with a closed shell reached, and there are no satellites, widths or intensities. Few atoms lie beside a dilute defect, so a shift doesn't show that its peak could be seen. A small v is a vacancy.", "lab_check": "This method missed its lab check, whose mark was a mean miss of 25%. On 36 shifts of a host's atom with one or two known bonds changed, r²SCAN's mean miss was 0.63 eV, or 56% of the measured shifts' mean size (59% in HSE06 and 52% in PBEsol). Of the 34 that were measured at 0.3 eV or more, it gave 33 the right sign and 1 almost no shift, but it gave the smaller shift of Si–H in silicon the wrong sign. All are lines of O, C, Si, Ge or As, so no metal's line was checked, and none was measured at a lone defect in a bulk crystal. They are of the same bond at a surface, at an interface or in a film, where its strain, screening and charge differ. Our shift was too large in 13 of the 14 where our defect was charged (mostly O–H), and too small in 15 of the 22 where it was neutral. On 6 shifts between two forms of a guest, mostly in heavily doped or implanted samples, r²SCAN's mean miss was 2.55 eV (89%), with every sign right. Most of that miss is from two shifts in SiO₂ between forms of opposite charge, which it made about 2.5 times too large.", "known_error": "In our tests in r²SCAN, a cell about twice as large moved 35 shifts at 16 charged defects by a mean 0.02 eV (1.5% of their mean size) and at most 0.08, and 12 shifts at 6 neutral ones by a mean 0.04 eV (6%) and at most 0.15, at a deep defect in silicon. A cutoff of 600 eV with harder PAW files for the light elements moved 20 shifts by a mean 0.01 eV (0.7%). Like atoms' core levels in the perfect cells differ by up to 0.04 eV, and mostly by under 0.01, so a shift of under 0.1 eV means little. Searching 61 defects again, with three times the random moves, found a lower state at 7 of their 183 stable charges (4%).", "lines": [{"line": "Zr 3d", "atom": "Zr2", "which": "the defect's own Zr", "neighbours_in_r²SCAN": "5 O at 1.94 to 2.17 Å", "Bader_charge_in_r²SCAN_e": 2.62, "against": "the line of Zr_Si(0) in the same crystal", "shift_eV": {"r²SCAN": 0.03, "HSE06": 0.06, "PBEsol": 0.0}, "agreement_between_methods": "The three methods agree that it's within 0.1 eV of zero. They span 0.06 eV.", "parts_in_r²SCAN_eV": {"initial_state": 0.11, "screening": -0.08}, "alignment_and_images_included_in_r²SCAN_eV": 0.04, "reference_sites_in_r²SCAN": [{"neighbours": "4 O at 1.93 to 1.94 Å", "Bader_charge_e": 2.63}]}, {"line": "O 1s", "atom": "O1", "which": "part of the defect itself, on no site of O's own or sharing one", "neighbours_in_r²SCAN": "1 O at 1.52 Å and 1 Zr at 2.04 Å", "Bader_charge_in_r²SCAN_e": -0.61, "against": "the line of O in the perfect crystal", "note": "With the hole the lowest empty level lies only 0.17 eV in r²SCAN and 0.10 eV in PBEsol above the highest filled one, at this k-point. So some charge may have fallen towards that hole, or another final state may lie close by, and this shift is less sure.", "shift_eV": {"r²SCAN": 0.26, "HSE06": 0.51, "PBEsol": 0.23}, "agreement_between_methods": "The three methods agree on the sign. They span 0.28 eV, or 84% of their mean size.", "parts_in_r²SCAN_eV": {"initial_state": 1.26, "screening": -1.0}, "alignment_and_images_included_in_r²SCAN_eV": 0.11, "reference_sites_in_r²SCAN": [{"neighbours": "2 Si at 1.61 to 1.62 Å", "Bader_charge_e": -1.62}]}, {"line": "O 1s", "atom": "O3", "which": "of the O at and around the defect, the one with the largest initial-state shift, which is bonded to the defect's own O", "neighbours_in_r²SCAN": "1 O at 1.52 Å, 1 Si at 1.68 Å and 1 Zr at 2.17 Å", "Bader_charge_in_r²SCAN_e": -0.89, "against": "the line of O in the perfect crystal", "note": "With the hole the lowest empty level lies only 0.20 eV in PBEsol above the highest filled one, at this k-point. So some charge may have fallen towards that hole, or another final state may lie close by, and this shift is less sure.", "shift_eV": {"r²SCAN": 1.41, "HSE06": 1.54, "PBEsol": 1.41}, "agreement_between_methods": "The three methods agree on the sign. They span 0.13 eV, or 9% of their mean size.", "parts_in_r²SCAN_eV": {"initial_state": 2.26, "screening": -0.85}, "alignment_and_images_included_in_r²SCAN_eV": 0.11, "reference_sites_in_r²SCAN": [{"neighbours": "2 Si at 1.61 to 1.62 Å", "Bader_charge_e": -1.62}]}], "structure_in_r²SCAN": {"shape": "One O lies between the sites, with 1 O at 1.52 Å and 1 Zr at 2.04 Å. One Zr lies on a 4-fold site of Si, with 5 O at 1.94 to 2.17 Å. Those two atoms are 2.04 Å apart.", "largest_force_eV_per_Å": 0.02, "triplet_above_the_closed_shell_at_this_structure_and_k_point_eV": 3.49, "nearest_and_most_shifted_atoms": {"columns": "atom, x, y and z (Å from the defect's middle), Bader charge (e), and initial-state shift (eV; O 1s, Si 2p and Zr 3d) from its own site in the perfect crystal, or for one of the defect's own atoms from its reference", "rows": ["O1 -0.361 -0.953 0.058 -0.61 +1.26", "Zr2 0.361 0.953 -0.058 +2.62 +0.11", "O3 -1.102 -0.279 -1.082 -0.89 +2.26", "O4 -0.781 2.333 0.683 -1.45 -0.37", "O5 1.648 0.448 1.319 -1.43 -0.50", "O6 1.464 1.576 -1.544 -1.45 -0.45", "Si7 -0.684 -1.529 -2.123 +3.22 +0.40", "O8 -1.218 -2.892 -1.472 -1.61 +0.19", "O9 -1.550 -0.843 2.475 -1.62 -0.10", "O10 2.053 -2.089 0.594 -1.61 -0.18", "O11 0.887 -1.490 -2.457 -1.61 +0.40", "O12 -2.896 -2.184 0.547 -1.61 -0.01", "Si13 -2.024 -3.358 -0.129 +3.23 +0.07", "Si14 2.049 -1.027 1.820 +3.22 -0.33", "Si15 -2.962 -1.088 1.740 +3.23 +0.02", "O16 -1.021 -3.937 0.995 -1.61 -0.02"]}, "references": {"Zr_Si(0)": "One Zr lies on a 4-fold site of Si, with 4 O at 1.93 to 1.94 Å."}, "primitive_cell_Å": ["4.9192 0.0000 0.0000", "-2.4596 4.2602 0.0000", "0.0000 0.0000 5.4160"], "supercell_matrix": [[-2, 1, 0], [-2, -3, 0], [2, 1, 2]], "nearest_image_Å": 13}, "run_times": ["r²SCAN relaxation in VASP, with core levels and a triplet's single point, 2 runs (144 to 145 atoms): 1,192 to 1,239 s each on 16 vCPUs (Intel Xeon).", "r²SCAN relaxation of the perfect cell in VASP, with core levels and Bader charges (144 atoms): 271 s on 16 vCPUs (Intel Xeon).", "r²SCAN single point in VASP, and its Bader charges in critic2, 3 runs (144 to 145 atoms): 190 to 256 s each on 16 vCPUs (AMD EPYC, Intel Xeon).", "r²SCAN single points without a core hole and with each, in VASP, from a semilocal warm-up, 3 runs (144 to 145 atoms): 248 to 833 s each on 16 vCPUs (AMD EPYC).", "HSE06 single point without a core hole, in VASP, from a semilocal warm-up, 3 runs (144 to 145 atoms): 608 to 883 s each on 16 vCPUs (AMD EPYC).", "HSE06 single point with a core hole, in VASP, from a semilocal warm-up, 5 runs (144 to 145 atoms): 900 to 1,155 s each on 16 vCPUs (AMD EPYC, Intel Xeon).", "PBEsol single points without a core hole and with each, in VASP, from a semilocal warm-up, 3 runs (144 to 145 atoms): 157 to 292 s each on 16 vCPUs (AMD EPYC).", "PBEsol single point without a core hole, in VASP, from a semilocal warm-up (144 atoms): 74 s on 16 vCPUs (Intel Xeon)."]}